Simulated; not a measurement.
{"formula": "V3Ni4Pt4", "space_group": "Immm", "property": "plasma frequency and Fermi velocity", "method": {"name": "r²SCAN", "program": "The DFT code and BoltzTraP2 26.3.1", "known_error": "In our tests on 28 metals, its plasma frequencies missed the measured ones by 13% in the median and were mostly too high, most of all in the magnets Fe and FeSn, at 1.7 and 2.6 times the measured."}, "notes": ["BoltzTraP2 interpolated the bands from 826 irreducible k-points. The sums over the Fermi surface are at 300 K, without spin–orbit coupling. The plasma frequency is Drude's, unscreened. All electrons are taken to have one mean free path λ, which isn't calculated. Correlations that make electrons heavier are left out.", "These are the figures of the magnetic order that is given, and can change much with that order.", "The remaining notes are on the crystal's structure and ground state.", "r²SCAN can give a metal moments that are too large, or that the real one lacks, and can choose the wrong order."], "caution": "The crystal's structure or ground state is in some doubt; see the notes after the results.", "structure": {"cell": {"a": 2.666, "b": 3.646, "c": 29.178}, "sites": [["V", "2a", 0, 0, 0], ["V", "4i", 0, 0, 0.3641], ["Ni", "4i", 0, 0, 0.0935], ["Ni", "4i", 0, 0, 0.2698], ["Pt", "4i", 0, 0, 0.1823], ["Pt", "4i", 0, 0, 0.4521]], "relaxed_in": "r²SCAN", "starting_structure": "a calculated one from the Alexandria database"}, "values": {"plasma_frequency_eV": 4.22, "rms_fermi_velocity_1e5_m_per_s": 2.93, "resistivity_times_mean_free_path_1e-16_ohm_m2": 9.07, "lowest_plasma_frequency_eV": 1.85, "highest_plasma_frequency_eV": 5.86, "resistivity_times_mean_free_path_along_best_axis_1e-16_ohm_m2": 4.74, "resistivity_times_mean_free_path_along_worst_axis_1e-16_ohm_m2": 50.8, "spin_polarisation_of_current_percent": 17}, "ground_state": {"method": "r²SCAN", "program": "dft", "energy_above_hull_meV_per_atom": 51, "magnetic_order": "ferromagnetic", "kind_of_order_is_decided_in_this_method": false}, "notes_on_the_results": {"notes": ["The plasma frequency is 5.86 eV along a, 3.95 along b and 1.85 along c, with a root mean square of 4.22.", "The resistivity times λ is 4.74 × 10⁻¹⁶ Ω m² along a, 9.96 along b and 50.8 along c, with a harmonic mean of 9.07.", "The mean plasma frequency is 3.23 eV for the majority spin and 2.71 eV for the minority spin, which add in squares. In these sums the two spins have 0.35 and 0.67 states per eV and atom, with root-mean-square velocities of 3.81 and 2.33 × 10⁵ m/s. With one relaxation time, the current's spin polarisation is 17%, in favour of the majority spin.", "The remaining notes are on the crystal's structure and ground state.", "The magnetic order is undecided, since the lowest states are too close to rank with confidence."]}, "run_times": {"this_property": ["r²SCAN single point with band energies, 6 runs (11 atoms, 640 k-points, spin-polarised): from 39 s (bands at 141 k-points) to 54 s (bands at 413 k-points) on 16 vCPUs (AMD EPYC), summing to 5.0 min.", "BoltzTraP2, band interpolation and Boltzmann transport, 3 runs (11 atoms, 30 bands): from 7 s (141 irreducible k-points) to 10 s (826 irreducible k-points) on 4 vCPUs (Intel Xeon), summing to 26 s.", "Together these used 81 vCPU-minutes."]}}